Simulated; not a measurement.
{"formula": "Mn2PdTe4", "space_group": "Fd-3m", "property": "relaxed structure and formation energy", "method": {"name": "r²SCAN+rVV10", "program": "dft"}, "notes": ["A learned potential took the relaxation's first steps, and DFT finished it. No distortion of lower symmetry was looked for, except any that an order of spins or orbitals brings, so the crystal may be unstable against one.", "The values with spin–orbit coupling rest on a further run, with no atom moved and the spins started along c. All the others leave it out.", "The hull is built from a list of measured and predicted phases of these elements, in the same method. Most of those were relaxed by a learned potential and then loosely by DFT, which in a few left the potential's cell as it was.", "In our tests the cohesive energies of 22 transition metals missed by 0.4 eV per atom on average, and a compound carries its elements' errors in proportion.", "The states at the Fermi level are averaged over about 0.1 eV.", "r²SCAN+rVV10 can give a metal moments that are too large, or that the real one lacks, and can choose the wrong order."], "values": {"formation_energy_eV_per_atom": -0.396, "energy_above_hull_meV_per_atom": 78, "cohesive_energy_eV_per_atom": 3.45, "band_gap_eV": 0.0, "states_at_fermi_level_per_eV_per_atom": 0.4, "unenhanced_sommerfeld_coefficient_mJ_per_K2_per_mol_of_atoms": 0.95, "density_g_per_cm3": 6.72, "volume_Å3_per_atom": 25.65, "magnetic_order": "ferrimagnetic", "kind_of_order_is_decided_in_this_method": true, "net_moment_μB_per_formula_unit": 6.48, "formation_energy_with_spin_orbit_eV_per_atom": -0.392, "band_gap_with_spin_orbit_eV": 0.0, "states_at_fermi_level_with_spin_orbit_per_eV_per_atom": 0.42, "dimensions_of_bonding": 3, "is_polar": false, "nearest_neighbours_Å": {"Pd–Te": 2.6, "Mn–Te": 2.73}, "neighbours": {"Mn": "6 Te at 2.73 Å [MnTe₆ octahedron, angles 86 to 94°]", "Pd": "4 Te at 2.60 Å [PdTe₄ tetrahedron]", "Te": "1 Pd at 2.60 Å and 3 Mn at 2.73 Å"}, "shortest_distances_of_other_pairs_Å": {"Mn–Mn": 3.99}, "lowest_mixture_of_other_formulas": [{"formula": "MnTe", "space_group": "P4/nmm", "share_of_atoms": 0.571, "formation_energy_eV_per_atom": -0.568, "structure_is_from": "our own calculations"}, {"formula": "PdTe2", "space_group": "P-3m1", "share_of_atoms": 0.429, "formation_energy_eV_per_atom": -0.349, "structure_is_from": "the Materials Project"}], "energy_above_that_mixture_meV_per_atom": 78}, "structure": {"origin_choice": 2, "cell": {"a": 11.283}, "sites": [["Mn", "16c", 0, 0, 0], ["Pd", "8b", 0.375, 0.375, 0.375], ["Te", "32e", 0.242, 0.242, 0.242]], "relaxed_in": "r²SCAN+rVV10", "before_relaxation": {"source": "a calculated one from the Alexandria database", "space_group": "Fd-3m", "origin_choice": 2, "cell": {"a": 11.284}, "sites": [["Mn", "16c", 0, 0, 0], ["Pd", "8b", 0.375, 0.375, 0.375], ["Te", "32e", 0.2406, 0.2406, 0.2406]]}}, "notes_on_the_results": {"notes": ["Through its 6 Te, Mn shares edges with 6 Mn, and corners with 6 Pd. Through its 4 Te, Pd shares corners with 12 Mn.", "The formation energy is relative to antiferromagnetic δ-Mn (lower in r²SCAN+rVV10 than its usual form), fcc Pd (ferromagnetic in r²SCAN+rVV10, unlike the real metal; the moments lower that metal by about 10 meV per Pd atom) and trigonal Te.", "Another structure of this formula, one from Alexandria in space group C2/m, lies 28 meV per atom below the crystal. That structure has a formation energy of −0.424 eV per atom and 24.1 Å³ per atom, and is listed with 7 atoms in its primitive cell. On its own mesh of k-points, that structure's gap is zero in r²SCAN+rVV10 (a full calculation may find another magnetic order, and a gap that differs by about 1 eV).", "The MnTe in the mixture lies 12 meV per atom below its usual form, which is in space group P6_3/mmc (COD 1537607)."], "on_the_method": {"known_error": "On compounds with a large volume per atom in our tests, it missed measured formation enthalpies by 0.06 eV per atom and volumes by 1.7% on average. Its competing phases and elements may have used any of our builds. Put on one zero, their energies agreed within 0.13 meV per atom in nine of ten, but about one magnetic run in fifty ended in another state."}}, "run_times": {"relaxation_and_ground_state": ["The learned potential PET-OMat, first guess at the structure, which DFT may not use (14 atoms): 8 s on 4 vCPUs (AMD EPYC).", "r²SCAN+rVV10 single point, 3 runs (14 atoms, spin-polarised): from 17 s (3×3×3 k-mesh) to 32 s (128 k-points, light settings) on 4 vCPUs (Intel Xeon), summing to 79 s.", "r²SCAN+rVV10 single point, 6 runs (spin-polarised): from 13 s (14 atoms, 5×5×5 k-mesh, light settings) to 66 s (28 atoms, 196 k-points) on 16 vCPUs, summing to 2.9 min.", "r²SCAN+rVV10 relaxation, 2 runs (spin-polarised): 29 s (14 atoms, 5×5×5 k-mesh, 5 steps) and 32 s (28 atoms, 64 k-points, 4 steps) on 16 vCPUs.", "r²SCAN+rVV10 single point (14 atoms, 5×5×5 k-mesh, spin-polarised, light settings): 88 s on 4 vCPUs (Intel Xeon).", "r²SCAN+rVV10 single point with band energies (14 atoms, 7×7×7 k-mesh, bands at 47 k-points, spin-polarised): 49 s on 16 vCPUs (Intel Xeon).", "r²SCAN+rVV10 single point with density of states (14 atoms, 4×4×4 k-mesh, 8×8×8 k-mesh for the density of states, spin-polarised): 19 s on 16 vCPUs (Intel Xeon).", "r²SCAN+rVV10+SOC single point with density of states (14 atoms, 4×4×4 k-mesh, 8×8×8 k-mesh for the density of states): 63 s on 16 vCPUs (Intel Xeon).", "Together these used 1.8 vCPU-hours."]}}